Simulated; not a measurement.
{"formula": "Al5C3N", "space_group": "P6_3mc", "property": "point defect", "of": {"defect": "C on N's site"}, "method": {"name": "HSE06 supercell at one k-point, with the atoms held where r²SCAN left them after a search in PBEsol, and corrected for its size", "program": "VASP 6.6.1, with our DFT code for the band gap and the permittivities, and pydefect 0.10.1 for the correction", "known_error": "This sort of defect wasn't checked systematically, but donors' levels deeper than 0.1 eV were 0.3 eV from measured ones on average, and anion vacancies' 0.5 eV."}, "notes": ["Charges from +1 to −1 were calculated, in a supercell of 126 atoms whose images lie 8.7 Å apart. There, at one mean-value k-point, away from Γ, VASP relaxed seven defect structures with PBEsol, and then, with r²SCAN, the best at each charge that the defect held. A relaxation stops, often at its first step in the second functional, once it is predicted to gain under 4 meV more in the first or 8 meV in the second, and that gain is counted. One that runs out of steps may have up to 50 meV left. The size correction (after Kumagai and Oba) uses a static permittivity of 13.8 to 14.4 by axis.", "Only the nearest neighbours are listed, so longer bonds may be left out.", "A shallow level's depth isn't the hybrid's own, since the model takes its mass and permittivity from the study in r²SCAN.", "The remaining notes are on the crystal's structure and ground state.", "A real form can lie above another if it is made at high pressure or temperature. DFT can also misrank two forms, as r²SCAN puts rutile above anatase, and hcp Co above bcc.", "The gap in r²SCAN is typically 20 to 30% too narrow, by our tests."], "caution": "Some of these results are doubtful; see the notes after them.", "structure": {"cell": {"a": 3.289, "c": 21.682}, "sites": [["Al", "2a", 0, 0, 0], ["Al", "2a", 0, 0, 0.1883], ["Al", "2b", "1/3", "2/3", 0.0846], ["Al", "2b", "1/3", "2/3", 0.3028], ["Al", "2b", "1/3", "2/3", 0.8946], ["C", "2a", 0, 0, 0.0985], ["C", "2a", 0, 0, 0.3455], ["C", "2b", "1/3", "2/3", 0.9817], ["N", "2b", "1/3", "2/3", 0.218]], "relaxed_in": "r²SCAN", "starting_structure": "a measured one from the Crystallography Open Database"}, "values": {"host_band_gap_eV": 1.63, "stable_charges": [0, -1], "transition_levels": [{"charges": "0/-1", "above_valence_band_eV": 0.16, "below_conduction_band_eV": 1.47, "kind": "shallow acceptor"}]}, "ground_state": {"method": "r²SCAN", "program": "our DFT code", "energy_above_hull_meV_per_atom": 55, "magnetic_order": "none"}, "notes_on_the_results": {"notes": ["VASP then ran HSE06 on two of the defect's structures and on the perfect cell, with the atoms held. Those are the states that were stable in r²SCAN or might become so, and the hybrid hasn't tested any other charge. The valence-band top is the perfect cell's highest level, moved by r²SCAN's step from its k-point to the true top, and the gap of 1.6 eV is HSE06's by our DFT code.", "As the Fermi level rises through the gap, the defect's charge goes from 0 to −1. (0/−1) is shallow: no deeper state of its hole was found, and a hydrogen-like model with a calculated band mass of 2.3 free-electron masses binds it by roughly 0.16 eV. No positive state was found to be stable in the gap.", "Counting from the valence-band top, the study from r²SCAN's energies, in the same gap, has (0/−1) shallow, about 0.16 eV from the valence-band top by a hydrogen-like model.", "At a charge of −1, it has 4 Al at 1.89 to 2.02 Å, where N had 4 Al at 1.84 to 2.01 Å.", "In HSE06 some of the charge is in a band at a charge of 0, so that state is left out.", "These further numbers aren't settled. A state at a charge of 0 isn't counted, since some of the charge is in a band. If it is counted, then by HSE06's own states, at 0 and −1, (0/−1) lies 0.20 eV above the valence-band top. The energy of so spread a hole depends on the cell. At its one k-point, the perfect crystal's highest filled level lies 0.10 eV below the valence-band top, and the hole gains up to 0.09 eV by exchange with itself.", "The remaining notes are on the crystal's structure and ground state.", "Another structure of this formula, one from the Materials Project in space group P6_3/mmc, lies 9 meV per atom below the crystal."]}, "run_times": {"this_property": ["Our DFT code, r²SCAN single point (18 atoms, 98 k-points): 10 s on 4 vCPUs (AMD EPYC).", "Our DFT code, HSE06 single point (18 atoms, 128 k-points): 36 s on 16 vCPUs (AMD EPYC).", "Our DFT code, r²SCAN single point with band energies (18 atoms, 162 k-points, bands at 4 k-points): 32 s on 4 vCPUs (Intel Xeon).", "Our DFT code, r²SCAN DFPT Γ-point phonons, permittivity and Born charges with their ground state (18 atoms, 128 k-points, further k-points of its own for the field's response): 39 s on 16 vCPUs (AMD EPYC).", "pydefect, finite-size charge corrections, 9 runs: 2 to 5 s each on 4 vCPUs (AMD EPYC), summing to 27 s.", "Its runs, timed or not, include those on the perfect crystal, and the semilocal search for the defect's structures."]}}